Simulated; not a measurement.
{"formula": "BaIrGe", "space_group": "P2_13", "property": "optical response and colour of a metal", "method": {"name": "r²SCAN", "program": "dft", "known_error": "In our tests on 21 metals, its reflectance near 633 nm missed the measured one by 4 percentage points in the median, but by 19 to 28 in copper, TiN and AuAl₂, and in an earlier test by 38 in VN."}, "notes": ["The spectrum is that of independent particles, without local fields or spin–orbit coupling. The free electrons' damping isn't calculated, but taken as 0.1 eV. The transitions between bands are smeared by 0.1 eV, and their lifetimes, which would smooth peaks and dips, are left out.", "A reflectance is a flat surface's at normal incidence, and the colour is that of its mirror reflection in daylight. They and ε are means over polarisations. The film is free-standing and has that mean ε, and the sunlight is AM1.5G. The sphere is far smaller than the wavelength, and a value for a range is a mean over photon energy.", "The lowest plasmon is taken as the first energy at which ε₁ rises through zero with an ε₂ under 2, or under 5 if that zero is sharp. The strongest peak of energy loss can lie far higher. Over 8 eV ε₁ often grazes zero, so the plasmon can be many eV wide, and another zero could have counted. Its energy hasn't been tested against measurement."], "values": {"unscreened_plasma_energy_of_free_electrons_eV": 2.87, "lowest_plasmon_eV": 11.62, "interband_onset_eV": null, "reflectance_percent": {"450 nm": 45, "550 nm": 49, "633 nm": 46, "650 nm": 45}, "permittivity_at_633_nm": {"ε1": 7.4, "ε2": 17}, "interband_ε2": {"0.5 eV": 50, "0.75 eV": 18, "1 eV": 9.5, "1.25 eV": 8.0, "1.5 eV": 11, "2 eV": 16, "3 eV": 9.3, "5 eV": 6.1}, "colour_CIELAB": {"L*": 74, "a*": -2, "b*": 2, "C*": 3}, "sunlight_absorbed_by_an_opaque_piece_percent": 54, "daylight_through_a_10_nm_film_percent": 27, "absorption_of_a_small_sphere_in_water_um2_per_um3": {"400 to 700 nm": 17, "700 to 1350 nm": 7.8}, "mean_interband_ε2_from_800_to_2500_nm": 15}, "structure": {"cell": {"a": 6.758}, "sites": [["Ba", "4a", 0.1024, 0.1024, 0.1024], ["Ir", "4a", 0.8417, 0.8417, 0.8417], ["Ge", "4a", 0.4007, 0.4007, 0.4007]], "relaxed_in": "r²SCAN", "starting_structure": "a calculated one from the Alexandria database"}, "ground_state": {"method": "r²SCAN", "program": "dft", "energy_above_hull_meV_per_atom": 13, "magnetic_order": "none"}, "notes_on_the_results": {"notes": ["The mean ε₁ first rises through zero at 1.08 eV, but with an ε₂ of 9.2 that is too damped to count as a plasmon. The lowest zero that is sharp, or has little loss, is the plasmon at 11.62 eV.", "Up to 8 eV, the mean ε₂ of the transitions between bands has a local peak of 17 at 2.2 eV. It is already over 1 at 0.3 eV, the lowest energy that is looked at, so no onset is given. A clear window, in which it stays under 1 just above the plasmon, is looked for only where the plasmon lies under 5 eV.", "Between 0.5 and 5 eV, a small sphere of it in water absorbs with its most prominent peak at 1.05 eV, where its cross-section for each volume is 11 μm² per μm³ and ε is −1.2 + 9.5i. By 5 eV that cross-section has risen further, to 67. The sphere's plasmon needs ε₁ near −3.5 and a small ε₂.", "The remaining notes are on the crystal's structure and ground state.", "The crystal lies 13 meV per atom above another structure of this formula, one from OQMD in space group P4/nmm."]}, "run_times": {"this_property": ["r²SCAN single point with independent-particle optics (12 atoms, 250 k-points, 208 bands, k·p interpolation between the k-points): 4.1 min on 4 vCPUs (Intel Xeon)."]}}